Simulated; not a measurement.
{"formula": "InSbF6", "space_group": "C2/m", "property": "elastic stiffness", "method": {"name": "r²SCAN, from the stresses under small strains with the atoms relaxed, at 0 K", "program": "dft", "known_error": "In our tests of r²SCAN on semiconductors and insulators without moments, the bulk modulus was typically 6% from the measured one (167 crystals), and the shear modulus 4%, mostly too high (57)."}, "notes": ["The values leave out spin–orbit coupling.", "The remaining notes are on the crystal's structure and ground state.", "The gap of a halide in r²SCAN is typically 25 to 35% too narrow, by our tests."], "caution": "Some of these results are doubtful; see the notes after them.", "structure": {"cell": {"a": 10.027, "b": 6.043, "c": 5.787, "beta": 125.07}, "sites": [["In", "2a", 0, 0, 0], ["Sb", "2d", 0, 0.5, 0.5], ["F", "4i", 0.243, 0, 0.1372], ["F", "8j", 0.0526, 0.2437, 0.2955]], "relaxed_in": "r²SCAN", "starting_structure": "a calculated one from the Alexandria database"}, "values": {"bulk_modulus_GPa": null, "shear_modulus_GPa": null, "young_modulus_GPa": null, "poisson_ratio": null, "elastically_stable": null, "elastic_constants_GPa": null, "density_g_per_cm3": 4.06}, "ground_state": {"method": "r²SCAN", "program": "dft", "energy_above_hull_meV_per_atom": 97, "magnetic_order": "none"}, "notes_on_the_results": {"notes": ["A strain of about 1% moves atoms by up to 0.30 Å, too far for the stresses to be taken as linear in it, so there are no reliable elastic constants. The crystal is very soft along that motion, or unstable. Atoms of the site F2, counting that element's sites in the structure's order, move furthest, one of them roughly along [011], under the strain ε₅ = +1.5%, ε₆ = −1.5% (x along a and y in the plane of a and b).", "A linear fit to the stresses all the same gives, in GPa, C₁₁ = 26.1, C₁₂ = −1.1, C₁₃ = 4.1, C₂₂ = 31.6, C₂₃ = 13.4, C₃₃ = 23.5, C₄₄ = 17.0, C₅₅ = 28.0, C₆₆ = 2.5, C₁₅ = 14.1, C₂₅ = −8.8, C₃₅ = 0.7, C₄₆ = −23.1 (atoms relaxed under strains of about 1%, x along a and y in the plane of a and b). By those the crystal would be mechanically unstable, but such a fit can't show that it is. These numbers may be far off, and don't count as results."]}, "run_times": {"this_property": ["r²SCAN relaxation in a fixed cell for the elastic constants, 6 runs (8 atoms, 5×5×5 k-mesh): from 7 s (4 steps) to 14 s (6 steps) on 16 vCPUs (AMD EPYC), summing to 67 s.", "r²SCAN relaxation in a fixed cell for the elastic constants, 2 runs (8 atoms, 5×5×5 k-mesh, 4 steps): 16 s each on 4 vCPUs (AMD EPYC).", "Together these used 20 vCPU-minutes."]}}